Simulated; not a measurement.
{"formula": "Ag2CoSn3Se8", "space_group": "R-3m", "property": "magnetocrystalline anisotropy and orbital moments", "method": {"name": "r²SCAN with spin–orbit coupling, in the projected form, by second variation, summed by tetrahedra", "program": "dft", "known_error": "On 20 ferromagnetic metals in our tests, given their measured structures and orders, it had the measured easy direction for 16 and the anisotropy constant within a factor of two for 10, but another order can reverse its sign. r²SCAN has no unique form for spins that can tilt. On 60 random magnets with small cells, in the DFT code but with smearing, older PAW data and coarser k-meshes, the spin–orbit part in its multicollinear form, which we trust less, differed from the projected form's by a median of 21%, and had the other sign for 6. In the projected form, second variation came within 10% of self-consistent runs for 56 of the 58 of those that had both."}, "notes": ["The anisotropy is for 0 K, and includes the dipolar energy. We haven't tested the orbital moments against measurements.", "An element's sites are numbered as they come in the structure.", "The remaining notes are on the crystal's structure and ground state.", "Without a U, r²SCAN can turn an insulating sulfide or selenide with moments into a metal, as r²SCAN did GaV₄S₈ in our tests, though most such metals had no gap in HSE06 either.", "r²SCAN can give a metal moments that are too large, or that the real one lacks, and can choose the wrong order."], "values": {"anisotropy_constant_MJ_per_m3": 0.06, "anisotropy_energy_meV_per_magnetic_atom": 0.13, "easy_axis": "c", "direction_is_clear_of_the_k_point_error": true, "orbital_moments_μB": {"spins along c": {"Ag": 0.002, "Co": 0.064, "Se2": 0.003}, "spins along a": {"Ag": 0.002, "Co": 0.057, "Se2": 0.004}}}, "structure": {"cell": {"a": 7.914, "c": 18.895}, "sites": [["Ag", "6c", 0, 0, 0.3912], ["Co", "3a", 0, 0, 0], ["Sn", "9d", 0.5, 0, 0.5], ["Se", "6c", 0, 0, 0.2483], ["Se", "18h", 0.1468, 0.8532, 0.0796]], "relaxed_in": "r²SCAN", "starting_structure": "a calculated one, made by putting other elements into a structure from the Materials Project or the Crystallography Open Database and relaxing it with the learned potential PET-OMat"}, "ground_state": {"method": "r²SCAN", "program": "dft", "energy_above_hull_meV_per_atom": 4, "magnetic_order": "ferromagnetic"}, "notes_on_the_results": {"notes": ["Spin–orbit coupling is added to the collinear state by second variation. In r²SCAN the spin moments within atomic spheres are Co 1.27 μB.", "The easy axis is c. Spins at right angles to it, along a, cost 0.128 meV per magnetic atom more, so K = 0.060 MJ/m³, to within about 0.027 from the k-points and how they are summed.", "In meV per magnetic atom, the energy along a less that along c is made of +0.136 from spin–orbit coupling in second variation with smearing, −0.008 from removing the smearing and +0.000 from the dipolar fields between the atoms (without a sample's shape). Half the change in each element's spin–orbit energy is Ag +0.010, Co −0.008, Sn +0.015, Se +0.118. That splits what two elements cause together equally between them, and would add up to the first part if second order were exact.", "Orbital moments are means over a site's atoms, projected on orthogonalised (Löwdin) atomic orbitals, in second variation, and positive where parallel to the atom's spin.", "The dipolar part is summed over the spin density of the run without spin–orbit coupling. It leaves out each atom's field on itself, taking an atom to be all the points that lie nearest to it.", "In its projected form, r²SCAN sees the spin density only along the direction that is being tested, so a tilt of the spins away from that direction has no exchange field.", "The finest k-mesh has 1,000 points. The directions' energies are summed on it by tetrahedra, which have no smearing but converge more slowly with the k-mesh. The density, the spin and orbital moments and the elements' shares have a Gaussian smearing of 0.1 eV. The PAW data and the cutoff, of 561 eV, are the defaults of the DFT code."]}, "run_times": {"this_property": ["r²SCAN single point (14 atoms, 5×5×5 k-mesh, spin-polarised): 39 s on 4 vCPUs (Intel Xeon).", "NumPy and SciPy, dipolar sum over the spin density: 12 s on 4 vCPUs (Intel Xeon).", "r²SCAN single point with force-theorem magnetic anisotropy, continued from the converged state (14 atoms, 5×5×5 k-mesh, 10×10×10 k-mesh for the non-self-consistent bands, spin-polarised): 5.5 min on 4 vCPUs (Intel Xeon).", "Together these used 26 vCPU-minutes."]}}